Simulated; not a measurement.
{"formula": "RuIr5Ga4", "space_group": "P4/mmm", "property": "Mössbauer parameters", "of": {"nucleus": "193Ir"}, "method": {"name": "r²SCAN", "program": "dft", "known_error": "These runs use's own PAW data, which differ from the ground state's."}, "notes": ["Spin–orbit coupling is left out, which can move the gradients at and beside Ir. In our tests it moved some heavy elements' by next to nothing, and Bi's in Bi₂Se₃ by over half."], "structure": {"cell": {"a": 2.84, "c": 17.252}, "sites": [["Ru", "1a", 0, 0, 0], ["Ir", "1d", 0.5, 0.5, 0.5], ["Ir", "2h", 0.5, 0.5, 0.1048], ["Ir", "2h", 0.5, 0.5, 0.3044], ["Ga", "2g", 0, 0, 0.2063], ["Ga", "2g", 0, 0, 0.4022]], "relaxed_in": "r²SCAN", "starting_structure": "a calculated one from the Alexandria database"}, "values": {"sites": {"Ir1": {"isomer_shift_mm_per_s": -0.83, "quadrupole_splitting_mm_per_s": 3.63, "Vzz_1e21_V_per_m2": 23.6, "asymmetry": 0, "Vzz_axis": "along c"}, "Ir2": {"isomer_shift_mm_per_s": -0.15, "quadrupole_splitting_mm_per_s": 0.63, "Vzz_1e21_V_per_m2": 4.11, "asymmetry": 0, "Vzz_axis": "along c"}, "Ir3": {"isomer_shift_mm_per_s": -0.8, "quadrupole_splitting_mm_per_s": 3.73, "Vzz_1e21_V_per_m2": 24.2, "asymmetry": 0, "Vzz_axis": "along c"}}, "mean_isomer_shift_mm_per_s": -0.54}, "ground_state": {"method": "r²SCAN", "program": "dft", "energy_above_hull_meV_per_atom": 88, "magnetic_order": "none"}, "notes_on_the_results": {"notes": ["The parameters are for atoms at rest. Velocities are for the γ ray of 73 keV. The splitting has the sign of eQVzz, for the ground level's tabulated quadrupole moment Q of +751 mb (Stone, IAEA, INDC(NDS)-0833, 2021). A site's number counts its element's sites in the structure's order.", "By Löwdin's projections in the DFT code, Ir1's d orbitals hold 8.16 electrons, and dxy + dx²−y² − (dxz + dyz)/2 − dz² is −0.06, with z along the axis of Vzz; Ir2's d orbitals hold 7.96 electrons, and dxy + dx²−y² − (dxz + dyz)/2 − dz² is −0.11, with z along the axis of Vzz; Ir3's d orbitals hold 8.16 electrons, and dxy + dx²−y² − (dxz + dyz)/2 − dz² is −0.06, with z along the axis of Vzz. These counts move charge from anions to cations, so they compare only between sites with like neighbours, and to about 0.03 electron. A positive imbalance makes Vzz more positive, but uneven p orbitals, which aren't counted, often outweigh it.", "The isomer shift is against Ir metal, from the density at the nucleus by a straight line that is fitted to the measured shifts of 7 sites. So few sites make the known error itself unsure, and five of them are complex ions, which we calculated in salts of our own choice."]}, "run_times": {"this_property": ["r²SCAN single point with electric field gradients (10 atoms, 2,904 k-points): 3.0 min on 4 vCPUs (Intel Xeon).", "r²SCAN single point with electric field gradients on a coarser k-mesh as a check (10 atoms, 1,452 k-points): 76 s on 4 vCPUs (Intel Xeon).", "r²SCAN single point (10 atoms, 576 k-points): 49 s on 4 vCPUs (Intel Xeon).", "Together these used 20 vCPU-minutes."]}}